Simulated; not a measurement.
{"formula": "Zn2MnTa2O8", "space_group": "C2/c", "property": "barrier to an ion's migration", "of": {"ion": "Zn", "charge": 2, "mechanism": "vacancy", "path": "the easiest"}, "method": {"name": "HSE06 in a supercell, on paths from nudged elastic bands in the learned potential PET-OMat", "program": "The DFT code, with UPET 0.3.1 and ASE 3.30 for the paths", "known_error": "In our tests on 21 barriers of charged defects in insulators, nearly all of them vacancies, HSE06 missed the measured one by 0.16 eV on average and was too low in 17, where r²SCAN missed by 0.13 eV; none of those tests was on a magnet."}, "notes": ["The barrier is the least energy, above the lowest form of one isolated vacancy, at which the hops that were found join into an endless path. The energy to make the vacancy, its binding to other defects, and zero-point motion are left out.", "The potential's own figures and the size corrections come from structures that the learned potential PET-OMat relaxed and DFT didn't. The potential was trained on PBE, and has no notion of charge.", "Each energy has its own size correction, for the strain between the defect and its periodic copies, which the potential finds in a cell of 312 atoms. By a sum over point charges, the charge's interaction with its copies makes the barrier too high by about 1.6 eV divided by the static permittivity, which wasn't calculated.", "HSE06 samples the supercell's whole zone with one special k-point.", "The search follows a limited number of forms and hops, and can miss a lower path.", "Fixed settings of the search for hops, unless a run says otherwise: BFGS relaxes the defect's forms to 0.015 eV/Å or for 150 steps, whichever comes first. Each hop is first relaxed halfway along, in up to 5 of the roomiest ways past the atoms in between. Only hops that may bear on a barrier, and a few more, get a band, by one of those ways. Another way gets one only if its middle lies below that band's top, so a lower way can be missed. A band starts with 5 to 9 images between its ends, and has springs of 1 eV/Å² and the improved tangent. FIRE moves it to 0.3 eV/Å or for 25 steps, and then, with its top image climbing and looser limits for the others, to 0.04 eV/Å or for 80 steps. A band that passes a resting place is split there. A top image that hasn't settled is then moved on its own, by BFGS. A hop is given up if its ends relax to other places, if over 0.12 eV/Å is left on its top image, or if an atom jumps over 2.2 Å between images. In a larger cell BFGS relaxes each form and saddle to 0.01 eV/Å or for 110 steps, with a saddle kept from moving along its unstable mode, or along its band if none is found. It counts as lost there if its fastest atom's distance to one of its 4 nearest neighbours changes by over 0.3 Å. Any band still running 120 minutes into the search is stopped, and so is any relaxation at 180 minutes.", "Fixed settings of the denser bands in PET-OMat: up to 12 hops that still have no saddle, and may decide the easiest path or the barrier that was asked for, get such bands from two starts, and keep the lower. Those have 7 to 35 images between their ends, whatever number the run has set, and springs of 5 eV/Å². FIRE moves them whole for up to 250 steps, and only then do their top images climb, by BFGS. They are given up 220 minutes into the search, and in this potential the search's other two limits on time are 180 minutes longer than usual.", "Fixed settings of DFT's correction of a hop: it takes up to 10 quasi-Newton steps, which start from the potential's force constants and move no atom over 0.2 Å. They end once the next is predicted to change the energy by under 0.02 eV, or 0.06 after the last that is allowed, and that change is added. A saddle whose first forces reach 0.15 eV/Å (rms) is also tested by a step off it, if any step is left. HSE06 takes its own such steps after the semilocal functional's, from that one's geometry and force constants wherever it has settled the cell.", "The values leave out spin–orbit coupling.", "The remaining notes are on the crystal's structure and ground state.", "In our tests on oxides of divalent Mn or Ni, the gap in r²SCAN with a U was mostly too narrow, by up to 1.8 eV.", "r²SCAN+U can choose the wrong magnetic order, or give one to a crystal that really has none."], "caution": "Some of these results are doubtful; see the notes after them.", "values": {"barrier_eV": 0.69, "path_crosses_the_crystal": "along c", "hops_calculated_in_DFT": [{"between": "two Zn sites", "length_Å": 3.18, "direction": "in the bc plane", "saddle_above_the_lowest_form_eV": 0.69}, {"between": "two Zn sites", "length_Å": 3.23, "saddle_above_the_lowest_form_eV": 0.73}, {"between": "two Zn sites", "length_Å": 2.95, "saddle_above_the_lowest_form_eV": 0.81}], "neighbours_of_the_moving_ion": {"at_the_limiting_saddle": "3 O at 1.80 to 1.99 Å, 1 more O at 2.57 Å and 2 Zn at 2.69 to 2.83 Å", "nearest_other_atom_there": "O at 2.80 Å", "nearest_O_there_had_they_not_moved": "1.50 to 1.96 Å", "nearest_O_when_it_is_on_its_lattice_site": "4 at 1.95 to 2.11 Å"}, "size_correction_in_the_barrier_eV": -0.03, "by_the_learned_potential_alone": {"barrier_eV": 0.8, "energies_along_the_limiting_hop_without_size_correction_eV": [0.0, 0.25, 0.49, 0.67, 0.82, 0.38, 0.0], "limiting_hop_bows_by_Å": 0.4}}, "structure": {"cell": {"a": 19.35, "b": 5.911, "c": 5.243, "beta": 90.22}, "sites": [["Zn", "8f", 0.22, 0.1522, 0.2341], ["Mn", "4e", 0, 0.156, 0.25], ["Ta", "8f", 0.1173, 0.3404, 0.7339], ["O", "8f", 0.0609, 0.1254, 0.5935], ["O", "8f", 0.0718, 0.3908, 0.0656], ["O", "8f", 0.1805, 0.396, 0.4354], ["O", "8f", 0.1941, 0.1466, 0.8649]], "relaxed_in": "r²SCAN+U (U = 1.7 eV on Mn)", "starting_structure": "a measured one from the Crystallography Open Database"}, "ground_state": {"method": "r²SCAN+U", "program": "dft", "energy_above_hull_meV_per_atom": 8, "magnetic_order": "antiferromagnetic"}, "notes_on_the_results": {"notes": ["Those differ slightly, which adds to the error of any difference between the runs, and can by itself fail a check.", "The supercell has 104 atoms and repeats every 7.9 Å, with the crystal's lattice held. The vacancy is made by removing Zn²⁺, against a uniform background charge, so no polaron goes with it. The lattice is r²SCAN+U's, and HSE06's own could give another barrier. The potential has no notion of charge, so its own energies may be those of another charge.", "For comparison, r²SCAN+U by the DFT code puts the limiting saddle 0.72 eV above the same form of the vacancy, with the same correction for the cell's size, where HSE06 has 0.69.", "The supercell's net moment is 0.0 μB with the vacancy at rest, and 0.0 at the saddle. Each was started from one pattern of spins, and other states of the spins or orbitals, which weren't searched, could shift the barrier.", "On the vacancy as r²SCAN+U had relaxed it, HSE06 found forces of 0.19 eV/Å (rms), and took 1 step, which moved atoms by up to 0.05 Å. On the saddle as r²SCAN+U had relaxed it, HSE06 found forces of 0.18 eV/Å (rms), and took 1 step, which moved atoms by up to 0.04 Å.", "Of 4 candidate hops, the potential has a finished band for each. With no correction for the cell's size, it has the limiting hop's top at 0.82 eV. The lowest hop that this calculation left to the potential is one of 3.18 Å, with its top at 1.06 eV.", "To the potential this lattice is squeezed, with a mean pressure of 5.8 GPa, which can shift its own values. PET-OMat learned the oxides and fluorides of Mn with a Hubbard U. PET-OMat takes no spins as input, and learned mostly from parallel ones.", "In the supercell the potential has 0.82 eV for the saddle that limits its own easiest path, and on the same structures, with no atom moved, a second potential, MACE-MPA-0, has 0.83 eV."]}, "run_times": {"this_property": ["PBEsol+U single point (26 atoms, 9 k-points, spin-polarised): 9 s on 4 vCPUs (AMD EPYC).", "HSE06 single point, 6 runs (spin-polarised): from 1.7 min (26 atoms, 9 k-points) to 16 min (103 atoms, 1 k-point, charged cell) on 16 vCPUs (AMD EPYC), summing to 61 min.", "r²SCAN+U single point (26 atoms, 9 k-points, spin-polarised): 11 s on 4 vCPUs (AMD EPYC).", "r²SCAN+U single point, 11 runs (103 atoms, 1 k-point, spin-polarised, charged cell): 20 to 32 s each on 16 vCPUs (AMD EPYC), summing to 4.6 min.", "The learned potential PET-OMat, relaxations and nudged elastic bands for a vacancy's hops, then single points of the smaller cell in MACE-MPA-0 (103 atoms, at least 4 paths, minima and saddles relaxed again with 311 atoms): 3.8 min on 16 vCPUs (AMD EPYC).", "The learned potential PET-OMat, finite-difference Hessian to precondition DFT's steps, 4 runs (103 atoms): 65 s to 2.2 min each on 4 vCPUs, summing to 6.5 min.", "HSE06 single point, 7 runs (103 atoms, 1 k-point, spin-polarised, charged cell): 2.4 to 3.3 min each on 16 vCPUs (AMD EPYC), summing to 19 min.", "Together these used 24 vCPU-hours."]}}